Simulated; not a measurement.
{"formula": "Ti3WN4", "space_group": "Pm-3m", "property": "band gap", "method": {"name": "HSE06, without phonons or spin–orbit coupling, but for the values that name the coupling", "program": "dft", "known_error": "In our tests HSE06 closed several narrow gaps, of up to 0.3 eV, and an optical one of 0.75 eV. A zero can also be false where the real crystal has a lower symmetry."}, "notes": ["The calculation keeps the crystal's symmetry, so it could miss a gap that needs orbitals or charges to order, or atoms to pair."], "structure": {"cell": {"a": 4.253}, "sites": [["Ti", "3c", 0, 0.5, 0.5], ["W", "1a", 0, 0, 0], ["N", "1b", 0.5, 0.5, 0.5], ["N", "3d", 0.5, 0, 0]], "relaxed_in": "r²SCAN", "starting_structure": "an ordered model of a disordered alloy, made by putting other elements into a structure from the Materials Project or the Crystallography Open Database and relaxing it with the learned potential PET-OMat"}, "values": {"band_gap_eV": 0.0, "band_gap_with_spin_orbit_eV": 0.0}, "ground_state": {"method": "r²SCAN", "program": "dft", "energy_above_hull_meV_per_atom": 138, "band_gap_eV": 0.0, "band_gap_with_spin_orbit_eV": 0.0, "magnetic_order": "none"}, "notes_on_the_results": {"notes": ["When HSE06 is made self-consistent with spin–orbit coupling, there is still no gap."]}, "run_times": {"this_property": ["HSE06 single point with band energies (8 atoms, 256 k-points, bands at 4 k-points): 47 s on 16 vCPUs (AMD EPYC).", "HSE06 single point (8 atoms, 256 k-points): 13 s on 16 vCPUs (AMD EPYC).", "r²SCAN+SOC single point with band energies (8 atoms, 500 k-points, with a search for the band edges over many further k-points): 8 s on 16 vCPUs (AMD EPYC).", "HSE06+SOC single point with band energies (8 atoms, 256 k-points, bands at 1 k-point): 2.4 min on 16 vCPUs (AMD EPYC).", "Together these used 56 vCPU-minutes."]}}